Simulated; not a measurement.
{"formula": "C3H6AuIN2S", "space_group": "P2_1/c", "property": "band gap", "method": {"name": "HSE06, without phonons or spin–orbit coupling, but for the values that name the coupling", "program": "dft", "known_error": "In our tests on 150 semiconductors to which it gave 1 to 4 eV, HSE06 missed the measured gap by 0.3 eV on average, and was up to about 1 eV too narrow in ionic ones."}, "notes": ["HSE06's band edges were sought on its k-mesh, at points where the ground state's bands lie at or near their edges, and where its own levels pointed to a narrower gap. So a place that symmetry doesn't fix is usually taken from those bands, and is only rough.", "The change that spin–orbit coupling makes to the gap is from HSE06 made self-consistent with it.", "HSE06's band edges weren't searched for again with the coupling, so its gap with that may really be narrower.", "In our tests on 16 gaps under 4 eV, HSE06 with the coupling was 0.2 eV narrower than measured on average, and it can be 1 eV narrower in an ionic crystal.", "Coordinates of k are in the reciprocal axes of the conventional cell."], "caution": "The crystal's structure or ground state is in some doubt; see the notes after the results.", "structure": {"cell": {"a": 6.321, "b": 14.105, "c": 8.197, "beta": 100.31}, "sites": [["Au", "2a", 0, 0, 0], ["Au", "2b", 0.5, 0, 0], ["C", "4e", 0.0176, 0.1159, 0.6554], ["C", "4e", 0.128, 0.1618, 0.413], ["C", "4e", 0.2852, 0.0877, 0.5031], ["N", "4e", 0.0111, 0.6798, 0.9657], ["N", "4e", 0.1744, 0.056, 0.6362], ["H", "4e", 0.0339, 0.1344, 0.2974], ["H", "4e", 0.1328, 0.7275, 0.9821], ["H", "4e", 0.2089, 0.2267, 0.3865], ["H", "4e", 0.244, 0.0129, 0.7297], ["H", "4e", 0.3094, 0.0288, 0.4223], ["H", "4e", 0.4408, 0.1189, 0.556], ["S", "4e", 0.1382, 0.6133, 0.6935], ["I", "4e", 0.461, 0.6634, 0.3553]], "relaxed_in": "r²SCAN+rVV10", "starting_structure": "a measured one from the Crystallography Open Database"}, "values": {"band_gap_eV": 3.55, "gap_type": "indirect", "valence_top_at": "Γ", "conduction_bottom_at": "near k = (0.09, 0, −0.47)", "least_direct_gap_eV": 3.62, "least_direct_gap_at": "near k = (0.02, 0, −0.38)", "band_gap_with_spin_orbit_eV": 3.37, "least_direct_gap_with_spin_orbit_eV": 3.42}, "ground_state": {"method": "r²SCAN+rVV10", "program": "dft", "energy_above_hull_meV_per_atom": 146, "band_gap_eV": 2.94, "band_gap_with_spin_orbit_eV": 2.77, "magnetic_order": "none"}, "notes_on_the_results": {"notes": ["The remaining notes are on the crystal's structure and ground state.", "The ground state's band edges weren't searched for again with spin–orbit coupling, so its gap with that may be too wide."]}, "run_times": {"this_property": ["HSE06 single point with band energies (56 atoms, 20 k-points, bands at 9 k-points): 59 s on 32 vCPUs (AMD EPYC).", "HSE06 single point with band energies (56 atoms, 6 k-points, bands at 3 k-points): 30 s on 16 vCPUs (AMD EPYC).", "HSE06 single point with band energies (56 atoms, 20 k-points, bands at 3 k-points): 85 s on 32 vCPUs (Intel Xeon).", "HSE06 single point with band energies (56 atoms, 6 k-points, bands at 2 k-points): 41 s on 16 vCPUs (Intel Xeon).", "HSE06+SOC single point with band energies (56 atoms, 6 k-points, bands at 2 k-points): 15 min on 32 vCPUs (Intel Xeon).", "Together these used 9.5 vCPU-hours."]}}